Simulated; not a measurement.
{"formula": "NpMnCoP2", "space_group": "I-4m2", "property": "relaxed structure and formation energy", "method": {"name": "r²SCAN", "program": "dft", "known_error": "On compounds of Pa to Cm in our tests, with or without rVV10, it missed over 50 measured formation enthalpies by 0.07 to 0.08 eV per atom and 147 volumes by 2.2% on average."}, "notes": ["A learned potential took the relaxation's first steps, and DFT finished it. No distortion of lower symmetry was looked for, except any that an order of spins or orbitals brings, so the crystal may be unstable against one.", "The values with spin–orbit coupling rest on a further run, with no atom moved and the spins started along c. All the others leave it out. With Pa to Cm we haven't tested the coupling's effect on the formation energy against measurement, and it can differ much between functionals and between programs.", "The hull is built from a list of measured and predicted phases of these elements, in the same method. Most of those were relaxed by a learned potential and then loosely by DFT, which in a few left the potential's cell as it was.", "In our tests the cohesive energies of 22 transition metals missed by 0.4 eV per atom on average, and a compound carries its elements' errors in proportion.", "In our tests the cohesive energies of Th to Cm missed by up to 1 eV per atom.", "The states at the Fermi level are averaged over about 0.1 eV.", "Our list of phases has no other structure of this formula, so none was compared.", "r²SCAN puts the magnetic metals Cr, Fe and Co too low in energy beside many of their compounds, so one that has been made can seem unstable, most of all where that element is among its competing phases. In our tests, the formation energies of CoSb, Co₂P, Zr₂Co, HfCo₂, FeGe, FeSi and Cr₃Si lay about 0.1 to 0.2 eV per atom above measured ones, but those of Pt's alloys with Cr or Fe (CrPt₃, FePt, FePt₃ and Fe₃Pt) lay about as far below.", "A partly filled 5f shell has several states in r²SCAN, and a calculation can end in one that is up to 0.1 eV per atom above the lowest, with another gap and another ranking of the magnetic orders. In our tests, r²SCAN's volumes for metals with moments on uranium, plutonium or americium ran from 6% too small to 15% too large.", "The moments on neptunium are the spins alone, without the orbital moment, which opposes the spin and is usually as large or larger. The real moments on neptunium, and their order, may be quite different, and in many such metals they vanish.", "Neptunium has no stable isotope, so this crystal is radioactive.", "DFT can miss strong correlation in the 5f bands of neptunium, so the real states at the Fermi level may be quite different.", "r²SCAN can give a metal moments that are too large, or that the real one lacks, and can choose the wrong order."], "caution": "Some of these results are doubtful; see the notes after them.", "values": {"formation_energy_eV_per_atom": -0.841, "energy_above_hull_meV_per_atom": 134, "cohesive_energy_eV_per_atom": 4.66, "band_gap_eV": 0.0, "states_at_fermi_level_per_eV_per_atom": 0.5, "unenhanced_sommerfeld_coefficient_mJ_per_K2_per_mol_of_atoms": 1.19, "density_g_per_cm3": 9.35, "volume_Å3_per_atom": 14.66, "magnetic_order": "antiferromagnetic", "kind_of_order_is_decided_in_this_method": true, "net_moment_μB_per_formula_unit": 0.0, "formation_energy_with_spin_orbit_eV_per_atom": -0.819, "band_gap_with_spin_orbit_eV": 0.0, "states_at_fermi_level_with_spin_orbit_per_eV_per_atom": 0.52, "dimensions_of_bonding": 3, "is_polar": false, "nearest_neighbours_Å": {"Co–P": 2.2, "Mn–P": 2.2, "Np–P": 3.04}, "neighbours": {"Np": "8 P at 3.04 Å, 4 Mn at 3.18 Å and 4 Co at 3.18 Å [distorted NpP₈ cube; 2 more P at 3.67 Å]", "Mn": "4 P at 2.20 Å, 4 Co at 2.68 Å and 4 Np at 3.18 Å [MnP₄ tetrahedron, angles 105 to 119°]", "Co": "4 P at 2.20 Å, 4 Mn at 2.68 Å and 4 Np at 3.18 Å [CoP₄ tetrahedron, angles 105 to 119°]", "P": "2 Mn at 2.20 Å, 2 Co at 2.20 Å and 4 Np at 3.04 Å"}, "shortest_distances_of_other_pairs_Å": {"Np–Np": 3.78, "Mn–Mn": 3.78, "Co–Co": 3.78}, "lowest_mixture_of_other_formulas": [{"formula": "MnCoP", "space_group": "Pnma", "share_of_atoms": 0.6, "formation_energy_eV_per_atom": -0.642, "structure_is_from": "the Materials Project"}, {"formula": "NpP", "space_group": "Fm-3m", "share_of_atoms": 0.4, "formation_energy_eV_per_atom": -1.476, "structure_is_from": "the Materials Project"}], "energy_above_that_mixture_meV_per_atom": 134}, "structure": {"cell": {"a": 3.785, "c": 10.236}, "sites": [["Np", "2a", 0, 0, 0], ["Mn", "2c", 0, 0.5, 0.25], ["Co", "2d", 0, 0.5, 0.75], ["P", "4e", 0, 0, 0.3587]], "relaxed_in": "r²SCAN", "before_relaxation": {"source": "a calculated one from the Alexandria database", "left_out_as_compressed": true, "compared_with": "the relaxed cell, which is over 3% larger"}}, "notes_on_the_results": {"notes": ["Through its 8 P, Np shares faces with 4 Np, edges with 4 Np, 4 Mn and 4 Co, and corners with 8 Mn and 8 Co. Through its 4 P, Mn shares edges with 4 Np and 4 Co, and corners with 8 Np and 4 Mn (Mn–P–Mn 119°). Through its 4 P, Co shares edges with 4 Np and 4 Mn, and corners with 8 Np and 4 Co (Co–P–Co 119°).", "The formation energy is relative to α-Np, antiferromagnetic δ-Mn (lower in r²SCAN than its usual form), ferromagnetic fcc Co (lower in r²SCAN than its usual form) and black P (measured enthalpies usually start from red P or else from white P, which lies higher).", "In its magnetic order, a distortion strains the crystal by up to 0.8% and shifts atoms by up to 0.01 Å, which is averaged out in the structure that is given."]}, "run_times": {"relaxation_and_ground_state": ["The learned potential PET-OMat, first guess at the structure, which DFT may not use (5 atoms): 17 s on 4 vCPUs (AMD EPYC).", "r²SCAN single point, 18 runs (spin-polarised): from 12 s (5 atoms, 147 k-points) to 1.9 min (10 atoms, 288 k-points, light settings) on 4 vCPUs (AMD EPYC), summing to 10 min.", "r²SCAN single point, 17 runs (10 atoms, spin-polarised): from 18 s (288 k-points, light settings) to 9.4 min (588 k-points) on 16 vCPUs, summing to 33 min.", "r²SCAN relaxation, 5 runs (5 atoms, spin-polarised): from 39 s (512 k-points, 2 steps) to 3.9 min (512 k-points, 13 steps) on 4 vCPUs (AMD EPYC), summing to 12 min.", "r²SCAN relaxation, 6 runs (10 atoms, spin-polarised): from 11 min (256 k-points, 9 steps) to 85 min (288 k-points, 24 steps) on 16 vCPUs, summing to 2.7 h.", "r²SCAN relaxation (10 atoms, 756 k-points, spin-polarised, 6 steps): 10 min on 32 vCPUs (AMD EPYC).", "r²SCAN relaxation, with its SCF unconverged, 3 runs (10 atoms, spin-polarised): from 1.8 min (256 k-points) to 12 min (288 k-points, 11 steps) on 16 vCPUs (Intel Xeon), summing to 17 min.", "r²SCAN single point with band energies (10 atoms, 588 k-points, bands at 424 k-points, spin-polarised): 92 s on 16 vCPUs (AMD EPYC).", "r²SCAN single point with density of states (10 atoms, 135 k-points, 1,080-point k-mesh for the density of states, spin-polarised): 32 s on 16 vCPUs (AMD EPYC).", "r²SCAN+SOC single point with density of states (10 atoms, 135 k-points, 1,080-point k-mesh for the density of states): 5.9 min on 16 vCPUs (Intel Xeon).", "Together these used 66 vCPU-hours."]}}